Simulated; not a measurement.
{"formula": "Li5ScCl8", "space_group": "Cmmm", "property": "electric field gradients and quadrupole couplings", "method": {"name": "r²SCAN", "program": "dft", "known_error": "In our tests on 74 crystals, 83 quadrupole couplings of various elements lay typically 10% from the measured ones, and within 25% four times in five, though small ones can be far off."}, "notes": ["The gradients are for atoms at rest. Vzz is the tensor's principal value of largest size. A coupling is the size of eQVzz/h, for the isotope's tabulated quadrupole moment Q (Stone, IAEA, INDC(NDS)-0833, 2021). A site's number counts its element's sites in the structure's order.", "The remaining notes are on the crystal's structure and ground state.", "The gap of a halide in r²SCAN is typically 25 to 35% too narrow, by our tests."], "values": {"sites": {"Li1": {"Vzz_1e21_V_per_m2": -0.042, "asymmetry": 0.17, "isotope": "7Li", "quadrupole_coupling_size_MHz": 0.04, "highest_NQR_line_MHz": 0.02}, "Li2": {"Vzz_1e21_V_per_m2": -0.015, "asymmetry": 0.3, "isotope": "7Li", "quadrupole_coupling_size_MHz": 0.014, "highest_NQR_line_MHz": 0.007}, "Sc": {"Vzz_1e21_V_per_m2": 0.65, "asymmetry": 0.7, "isotope": "45Sc", "quadrupole_coupling_size_MHz": 3.47, "highest_NQR_line_MHz": 0.705}, "Cl1": {"Vzz_1e21_V_per_m2": -3.11, "asymmetry": 0.28, "Vzz_axis": "along b (towards a neighbouring Li)", "isotope": "35Cl", "quadrupole_coupling_size_MHz": 6.15, "highest_NQR_line_MHz": 3.12}, "Cl2": {"Vzz_1e21_V_per_m2": 1.75, "asymmetry": 0.39, "Vzz_axis": "along b (towards a neighbouring Sc)", "isotope": "35Cl", "quadrupole_coupling_size_MHz": 3.46, "highest_NQR_line_MHz": 1.77}, "Cl3": {"Vzz_1e21_V_per_m2": -3.61, "asymmetry": 0.56, "Vzz_axis": "towards a neighbouring Li", "isotope": "35Cl", "quadrupole_coupling_size_MHz": 7.13, "highest_NQR_line_MHz": 3.74}}}, "structure": {"cell": {"a": 7.289, "b": 10.329, "c": 7.33}, "sites": [["Li", "2a", 0, 0, 0], ["Li", "8m", 0.25, 0.25, 0.2286], ["Sc", "2d", 0, 0, 0.5], ["Cl", "4i", 0, 0.2434, 0], ["Cl", "4j", 0, 0.2415, 0.5], ["Cl", "8o", 0.2382, 0, 0.2576]], "relaxed_in": "r²SCAN", "starting_structure": "a calculated one, made by putting other elements into a structure from the Materials Project or the Crystallography Open Database and relaxing it with the learned potential PET-OMat"}, "ground_state": {"method": "r²SCAN", "program": "dft", "energy_above_hull_meV_per_atom": 3, "magnetic_order": "none"}, "notes_on_the_results": {"notes": ["By Löwdin's projections, Cl1's p orbital along the axis of Vzz holds 1.94 electrons, and the two across it 1.92 each on average; Cl2's p orbital along the axis of Vzz holds 1.82 electrons, and the two across it 1.89 each on average; Cl3's p orbital along the axis of Vzz holds 1.90 electrons, and the two across it 1.85 each on average. These counts move charge from anions to cations, so they compare only between sites with like neighbours, and to about 0.03 electron. In our tests an imbalance of under 0.2 electron followed the gradient poorly."]}, "run_times": {"this_property": ["r²SCAN single point with electric field gradients (14 atoms, 144 k-points): 14 s on 4 vCPUs (Intel Xeon).", "r²SCAN single point (14 atoms, 144 k-points): 24 s on 4 vCPUs (Intel Xeon).", "Together these used 2.5 vCPU-minutes."]}}